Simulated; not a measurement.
{"formula": "CsPaSb2", "space_group": "R-3m", "property": "relaxed structure and formation energy", "method": {"name": "r²SCAN+rVV10", "program": "dft", "known_error": "On compounds of Pa to Cm in our tests, with or without rVV10, it missed over 50 measured formation enthalpies by 0.07 to 0.08 eV per atom and 147 volumes by 2.2% on average. Its competing phases and elements may have used any of our builds. Put on one zero, their energies agreed within 0.13 meV per atom in nine of ten, but about one magnetic run in fifty ended in another state."}, "notes": ["A learned potential took the relaxation's first steps, and DFT finished it. No distortion of lower symmetry was looked for, except any that an order of spins or orbitals brings, so the crystal may be unstable against one.", "The values with spin–orbit coupling rest on a further run, with no atom moved. All the others leave it out. With Pa to Cm we haven't tested the coupling's effect on the formation energy against measurement, and it can differ much between functionals and between programs.", "The hull is built from a list of measured and predicted phases of these elements, in the same method. Most of those were relaxed by a learned potential and then loosely by DFT, which in a few left the potential's cell as it was.", "In our tests the cohesive energies of Th to Cm missed by up to 1 eV per atom.", "The formation energy is relative to bcc Cs, tetragonal Pa and rhombohedral Sb.", "Our list of phases has no other structure of this formula, so none was compared.", "Few compounds of Pa have been made, so a missing competing phase is likelier than usual.", "Protactinium has no stable isotope, so this crystal is radioactive.", "Without spin–orbit coupling, a narrow gap in r²SCAN+rVV10 of a compound of Sb, Te, Hg or Tl can be too wide as well as too narrow.", "With spin–orbit coupling a gap in r²SCAN+rVV10 is usually too narrow, so it needn't be nearer the real one than the gap without."], "values": {"formation_energy_eV_per_atom": -0.606, "energy_above_hull_meV_per_atom": 32, "cohesive_energy_eV_per_atom": 3.91, "band_gap_eV": 0.97, "gap_is_direct": false, "least_direct_gap_eV": 1.01, "density_g_per_cm3": 6.41, "volume_Å3_per_atom": 39.34, "magnetic_order": "none", "formation_energy_with_spin_orbit_eV_per_atom": -0.636, "band_gap_with_spin_orbit_eV": 0.85, "least_direct_gap_with_spin_orbit_eV": 0.86, "dimensions_of_bonding": 3, "is_polar": false, "nearest_neighbours_Å": {"Pa–Sb": 3.06, "Cs–Sb": 3.85}, "neighbours": {"Cs": "6 Sb at 3.85 Å and 6 Cs at 4.54 Å", "Pa": "6 Sb at 3.06 Å [octahedron, angles 84 to 96°]", "Sb": "3 Pa at 3.06 Å and 3 Cs at 3.85 Å"}, "lowest_mixture_of_other_formulas": [{"formula": "Pa3Sb4", "space_group": "I-43d", "share_of_atoms": 0.583, "formation_energy_eV_per_atom": -0.649, "structure_is_from": "the Materials Project"}, {"formula": "Cs5Sb4", "space_group": "C2/m", "share_of_atoms": 0.25, "formation_energy_eV_per_atom": -0.626, "structure_is_by_analogy": true}, {"formula": "Cs2Sb", "space_group": "Pnma", "share_of_atoms": 0.167, "formation_energy_eV_per_atom": -0.616, "structure_is_from": "the Materials Project"}], "energy_above_that_mixture_meV_per_atom": 32}, "structure": {"cell": {"a": 4.541, "c": 26.431}, "sites": [["Cs", "3a", 0, 0, 0], ["Pa", "3b", 0, 0, 0.5], ["Sb", "6c", 0, 0, 0.2266]], "relaxed_in": "r²SCAN+rVV10", "before_relaxation": {"source": "a calculated one from the Alexandria database", "space_group": "R-3m", "cell": {"a": 4.596, "c": 26.573}, "sites": [["Cs", "3a", 0, 0, 0], ["Pa", "3b", 0, 0, 0.5], ["Sb", "6c", 0, 0, 0.2255]]}}, "notes_on_the_results": {"notes": ["No moments survive from a start with parallel spins.", "The band gap is indirect, from a point near k = (0.23, 0.1, 1) to the zone-boundary point k = (0, 0, 1.5). The least direct gap lies at a point near k = (0.25, 0.07, 1). Here k is in the reciprocal axes of the conventional cell."]}, "run_times": {"relaxation_and_ground_state": ["The learned potential PET-MAD, first guess at the structure, which DFT may not use (4 atoms): 13 s on 4 vCPUs (AMD EPYC).", "r²SCAN+rVV10 single point, 3 runs (4 atoms): from 7 s (100 k-points) to 8 s (256 k-points) on 4 vCPUs (Intel Xeon), summing to 23 s.", "r²SCAN+rVV10 relaxation, 2 runs (4 atoms): 10 s (256 k-points, 2 steps) and 14 s (196 k-points, 6 steps) on 4 vCPUs (Intel Xeon).", "r²SCAN+rVV10 single point with band energies, 3 runs (4 atoms, 196 k-points): from 9 s (bands at 27 k-points) to 14 s (bands at 95 k-points) on 4 vCPUs (Intel Xeon), summing to 33 s.", "r²SCAN+rVV10+SOC single point with band energies (4 atoms, 100 k-points, bands at 11 k-points): 17 s on 4 vCPUs (Intel Xeon).", "r²SCAN+rVV10+SOC single point with band energies (4 atoms, 100 k-points, with a search for the band edges over many further k-points): 8 s on 16 vCPUs (Intel Xeon).", "Together these used 9.5 vCPU-minutes."]}}